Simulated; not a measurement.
{"formula": "KBi(NO3)Cl3", "space_group": "P2_1/c", "property": "band gap", "method": {"name": "HSE06, without phonons or spin–orbit coupling, but for the values that name the coupling", "program": "dft", "known_error": "In our tests on 56 compounds of Tl, Pb or Bi, HSE06 without spin–orbit coupling missed the measured gap by 0.5 eV on average, and was usually too wide."}, "notes": ["The nitrate ion also absorbs light near 4.1 eV, by an excitation within the ion, which a band gap leaves out (in water at 303 nm: Holliman et al., 2017, Sci. Rep. 7, 11105).", "The change that spin–orbit coupling makes to the gap is from HSE06 made self-consistent with it.", "HSE06's band edges weren't searched for again with the coupling, so its gap with that may really be narrower.", "In our tests on 16 gaps under 4 eV, HSE06 with the coupling was 0.2 eV narrower than measured on average, and it can be 1 eV narrower in an ionic crystal.", "Coordinates of k are in the reciprocal axes of the conventional cell."], "caution": "The crystal's structure or ground state is in some doubt; see the notes after the results.", "values": {"band_gap_eV": 4.79, "gap_type": "direct", "valence_top_at": "zone-boundary point k = (0.5, 0, 0)", "conduction_bottom_at": "zone-boundary point k = (0.5, 0, 0)", "least_direct_gap_eV": 4.79, "band_gap_with_spin_orbit_eV": 3.99, "least_direct_gap_with_spin_orbit_eV": 3.99}, "structure": {"cell": {"a": 9.204, "b": 8.69, "c": 9.565, "beta": 103.48}, "sites": [["K", "4e", 0.1396, 0.1025, 0.2982], ["Bi", "4e", 0.3497, 0.5911, 0.2994], ["N", "4e", 0.1746, 0.6997, 0.5415], ["Cl", "4e", 0.1418, 0.0778, 0.641], ["Cl", "4e", 0.3646, 0.1411, 0.9782], ["Cl", "4e", 0.4596, 0.5469, 0.814], ["O", "4e", 0.1151, 0.6244, 0.4322], ["O", "4e", 0.1217, 0.7987, 0.1503], ["O", "4e", 0.2927, 0.7254, 0.0421]], "relaxed_in": "r²SCAN", "starting_structure": "a calculated one from the Materials Project"}, "ground_state": {"method": "r²SCAN", "program": "dft", "energy_above_hull_meV_per_atom": 0, "band_gap_eV": 3.9, "band_gap_with_spin_orbit_eV": 3.28, "magnetic_order": "none"}, "notes_on_the_results": {"notes": ["The valence bands are as high at Γ, to within 0.01 eV.", "The remaining notes are on the crystal's structure and ground state.", "The crystal's relaxation moved far from the starting structure.", "The ground state's band edges weren't searched for again with spin–orbit coupling, so its gap with that may be too wide."]}, "run_times": {"this_property": ["HSE06 single point with band energies (36 atoms, 8 k-points, bands at 5 k-points): 32 s on 32 vCPUs (AMD EPYC).", "HSE06 single point with band energies (36 atoms, 6 k-points, bands at 2 k-points): 29 s on 16 vCPUs (AMD EPYC).", "HSE06+SOC single point with band energies (36 atoms, 6 k-points, bands at 2 k-points): 1.9 min on 32 vCPUs (AMD EPYC).", "Together these used 85 vCPU-minutes."]}}